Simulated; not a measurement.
{"formula": "LiBeGaCl4", "space_group": "P2_1/m", "property": "relaxed structure and formation energy", "method": {"name": "r²SCAN+rVV10", "program": "dft", "known_error": "On layered crystals in our tests, it missed measured formation enthalpies by 0.08 eV per atom and volumes by 1.9% on average. Its competing phases and elements may have used any of our builds. Put on one zero, their energies agreed within 0.13 meV per atom in nine of ten, but about one magnetic run in fifty ended in another state."}, "notes": ["A learned potential took the relaxation's first steps, and DFT finished it. No distortion of lower symmetry was looked for, except any that an order of spins or orbitals brings, so the crystal may be unstable against one.", "The hull is built from a list of measured and predicted phases of these elements, in the same method. Most of those were relaxed by a learned potential and then loosely by DFT, which in a few left the potential's cell as it was.", "A label such as Cl1 counts that element's sites, in the structure's order.", "The formation energy is relative to bcc Li, hcp Be, α-Ga and Cl₂ molecules.", "Our list of phases has no other structure of this formula, so none was compared.", "The gap of a halide in r²SCAN+rVV10 is typically 25 to 35% too narrow, by our tests."], "caution": "Some of these results are doubtful; see the notes after them.", "structure": {"cell": {"a": 5.954, "b": 6.597, "c": 8.384, "beta": 114.61}, "sites": [["Li", "2e", 0.1654, 0.25, 0.417], ["Be", "2e", 0.6037, 0.25, 0.317], ["Ga", "2e", 0.6375, 0.25, 0.9037], ["Cl", "2e", 0.248, 0.25, 0.1442], ["Cl", "2e", 0.6181, 0.25, 0.5631], ["Cl", "4f", 0.213, 0.5067, 0.7171]], "relaxed_in": "r²SCAN+rVV10", "before_relaxation": {"source": "a calculated one from the Alexandria database", "space_group": "P2_1/m", "cell": {"a": 5.988, "b": 7.198, "c": 9.238, "beta": 97}, "sites": [["Li", "2e", 0.1319, 0.25, 0.2704], ["Be", "2e", 0.6293, 0.25, 0.267], ["Ga", "2e", 0.4956, 0.25, 0.7839], ["Cl", "2e", 0.3871, 0.25, 0.0901], ["Cl", "2e", 0.4555, 0.25, 0.4403], ["Cl", "4f", 0.1639, 0.5234, 0.7361]]}}, "values": {"formation_energy_eV_per_atom": -1.527, "energy_above_hull_meV_per_atom": 94, "cohesive_energy_eV_per_atom": 3.5, "band_gap_eV": 4.19, "gap_is_direct": false, "least_direct_gap_eV": 4.58, "density_g_per_cm3": 2.52, "volume_Å3_per_atom": 21.39, "magnetic_order": "none", "dimensions_of_bonding": 2, "is_polar": false, "nearest_neighbours_Å": {"Be–Cl": 2.01, "Li–Cl": 2.45, "Ga–Cl": 2.81}, "neighbours": {"Li": "6 Cl (4 at 2.45 to 2.61 and 2 at 2.95 Å) [LiCl₆ trigonal prism; 2 more Cl at 3.52 Å]", "Be": "4 Cl (1 at 2.01 and 3 at 2.03 Å) [BeCl₄ tetrahedron, angles 105 to 112°]", "Ga": "8 Cl (3 at 2.81 to 2.90 and 5 at 3.33 to 3.43 Å) [1 more Cl at 3.65 Å]", "Cl1": "1 Be at 2.01 Å, 1 Li at 2.53 Å and 3 Ga (1 at 3.34 and 2 at 3.43 Å)", "Cl2": "1 Be at 2.03 Å, 1 Li at 2.45 Å and 1 Ga at 2.81 Å", "Cl3": "1 Be at 2.03 Å, 2 Li at 2.61 and 2.95 Å and 2 Ga at 2.90 and 3.33 Å"}, "shortest_distances_of_other_pairs_Å": {"Li–Be": 3.06, "Be–Ga": 3.55, "Li–Ga": 3.87}, "lowest_mixture_of_other_formulas": [{"formula": "LiGaCl3", "space_group": "Pnma", "share_of_atoms": 0.357, "formation_energy_eV_per_atom": -1.632, "structure_is_from": "the Materials Project"}, {"formula": "BeCl2", "space_group": "I4_1/acd", "share_of_atoms": 0.321, "formation_energy_eV_per_atom": -1.707, "structure_is_from": "the Materials Project"}, {"formula": "Li2BeCl4", "space_group": "Pnma", "share_of_atoms": 0.25, "formation_energy_eV_per_atom": -1.957, "structure_is_from": "the Materials Project"}, {"formula": "Ga", "share_of_atoms": 0.071}], "energy_above_that_mixture_meV_per_atom": 94}, "notes_on_the_results": {"notes": ["The crystal's relaxation moved far from the starting structure.", "Through its 6 Cl, Li shares faces with 2 Ga, edges with 2 Li and 2 Be, and corners with 2 Be and 6 Ga. Through its 4 Cl, Be shares edges with 2 Li and 3 Ga, and corners with 2 Li and 2 Ga. Through its 8 Cl, Ga shares faces with 2 Li, edges with 3 Be and 4 Ga, and corners with 6 Li, 2 Be and 2 Ga.", "The strongest bonds, judged by their lengths, form layers, and the shortest contact between those is Ga–Cl at 3.33 Å.", "No moments survive from a start with parallel spins.", "The band gap is indirect, from a point near k = (0, 0.3, 0.5) to Γ. The least direct gap lies at a point near k = (0, 0.39, 0.5). Here k is in the reciprocal axes of the conventional cell."]}, "run_times": {"relaxation_and_ground_state": ["The learned potential PET-MAD, first guess at the structure, which DFT may not use (14 atoms): 13 s on 4 vCPUs (AMD EPYC).", "r²SCAN+rVV10 single point (14 atoms, 24 k-points, spin-polarised): 19 s on 4 vCPUs (Intel Xeon).", "r²SCAN+rVV10 relaxation, 3 runs (14 atoms): from 5 s (30 k-points, 2 steps) to 46 s (24 k-points, 18 steps) on 16 vCPUs (Intel Xeon), summing to 60 s.", "r²SCAN+rVV10 single point with band energies, 3 runs (14 atoms, 30 k-points): from 5 s (bands at 64 k-points) to 8 s (bands at 100 k-points) on 16 vCPUs, summing to 18 s.", "Together these used 23 vCPU-minutes."]}}